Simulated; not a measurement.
{"formula": "Ba3HoRu2O9", "space_group": "P6_3/mmc", "property": "relaxed structure and formation energy", "method": {"name": "r²SCAN", "program": "our DFT code", "known_error": "On compounds of trivalent lanthanides with 4f in the core in our tests, it missed measured volumes by 1.5% and five formation enthalpies by 0.1 eV per atom on average. Its competing phases and elements may have used any of our builds. Put on one zero, their energies agreed within 0.13 meV per atom in nine of ten, but about one magnetic run in fifty ended in another state."}, "notes": ["A learned potential took the relaxation's first steps, and DFT finished it. No distortion of lower symmetry was looked for, except any that an order of spins or orbitals brings, so the crystal may be unstable against one.", "The hull is built from a list of measured and predicted phases of these elements, in the same method. Most of those were relaxed by a learned potential and then loosely by DFT, which in a few left the potential's cell as it was.", "A label such as Ba1 counts that element's sites, in the structure's order.", "The formation energy is relative to bcc Ba, hcp Ho (taken without spin, though weak 5d moments would lower that metal by about 20 meV per atom in r²SCAN with 4f frozen), hcp Ru and O₂ molecules.", "Our list of phases has no other structure of this formula, so none was compared.", "Ho is calculated as trivalent, with its 4f electrons held in the core, so their moment and levels are left out. Its PAW file is pslibrary's, regenerated with an added f projector that was set by agreement with VASP.", "Holding 4f in the core leaves false steps in formation energy from one lanthanide to the next. In our tests against measurement, and relative to La₂O₃, the sesquioxides in plain r²SCAN are bound too weakly by 0.4 eV for each Pr, 0.25 for Nd and 0.1 for Sm, and too strongly by up to 0.1 for Tb to Er and 0.2 for Tm. Gd's and Lu's, with 4f in the valence, are 0.15 and 0.2 too weak on that scale. The steps are smaller in alloys. The energy above the hull mostly cancels these steps. A frozen 4f shell overstates the lanthanides' contraction. In our r²SCAN tests against measured cells, insulators' volumes were typically 2% too large with Pr or Nd and 1 to 2% too small with Dy to Tm, against 0.5% too large with Y, La or Lu.", "The calculation leaves out spin–orbit coupling, which is strong on Ru, and can change or remove the moments, and with them the order and any gap.", "r²SCAN can choose the wrong magnetic order, or give one to a crystal that really has none."], "caution": "Some of these results are doubtful; see the notes after them.", "values": {"formation_energy_eV_per_atom": -2.536, "energy_above_hull_meV_per_atom": 0, "band_gap_eV": 0.68, "gap_is_direct": false, "least_direct_gap_eV": 0.81, "density_g_per_cm3": 7.04, "volume_Å3_per_atom": 14.51, "magnetic_order_without_4f_moments": "antiferromagnetic", "kind_of_order_is_decided_in_this_method": true, "net_moment_without_4f_moments_μB_per_formula_unit": 0.0, "dimensions_of_bonding": 3, "is_polar": false, "nearest_neighbours_Å": {"Ru–O": 1.93, "Ho–O": 2.2, "Ba–O": 2.85}, "neighbours": {"Ba1": "12 O (6 at 2.94 and 6 at 2.95 Å) [BaO₁₂ anticuboctahedron]", "Ba2": "12 O (3 at 2.85, 6 at 2.96 and 3 at 3.12 Å) [BaO₁₂ cuboctahedron]", "Ho": "6 O at 2.20 Å [HoO₆ octahedron]", "Ru": "6 O (3 at 1.93 and 3 at 2.04 Å) and 1 Ru at 2.55 Å [RuO₆ octahedron, angles 85 to 93°]", "O1": "2 Ru at 2.04 Å (78° apart) and 4 Ba (2 at 2.85 and 2 at 2.95 Å)", "O2": "1 Ru at 1.93 Å, 1 Ho at 2.20 Å and 4 Ba (1 at 2.94, 2 at 2.96 and 1 at 3.12 Å)"}, "shortest_distances_of_other_pairs_Å": {"Ba–Ru": 3.53, "Ba–Ho": 3.61}, "lowest_mixture_of_other_formulas": [{"formula": "Ba2HoRuO6", "space_group": "Fm-3m", "share_of_atoms": 0.667, "formation_energy_eV_per_atom": -2.777, "structure_is_from": "the Materials Project"}, {"formula": "BaRuO3", "space_group": "P6_3/mmc", "share_of_atoms": 0.333, "formation_energy_eV_per_atom": -2.047, "structure_is_from": "the Materials Project"}], "energy_above_that_mixture_meV_per_atom": -2}, "structure": {"cell": {"a": 5.903, "c": 14.422}, "sites": [["Ba", "2b", 0, 0, 0.25], ["Ba", "4f", "1/3", "2/3", 0.0974], ["Ho", "2a", 0, 0, 0], ["Ru", "4f", "1/3", "2/3", 0.6615], ["O", "6h", 0.5111, 0.0222, 0.25], ["O", "12k", 0.1754, 0.3508, 0.5881]], "relaxed_in": "r²SCAN", "before_relaxation": {"source": "a measured one from the Crystallography Open Database", "space_group": "P6_3/mmc", "cell": {"a": 5.884, "c": 14.506}, "sites": [["Ba", "2b", 0, 0, 0.25], ["Ba", "4f", "1/3", "2/3", 0.0937], ["Ho", "2a", 0, 0, 0], ["Ru", "4f", "1/3", "2/3", 0.6622], ["O", "6h", 0.5116, 0.0232, 0.25], ["O", "12k", 0.1758, 0.3516, 0.5876]]}}, "measured": ["Measured at an unlisted temperature: a = 5.884 Å and c = 14.506 Å (Doi and Hinatsu, Journal of Materials Chemistry, 2002; COD 7204340). The relaxed volume is 0.1% larger. In the measured cell, the relaxed fractional coordinates put every atom within 0.06 Å of its measured place.", "The measured magnetic order of its Ho atoms is antiferromagnetic, k = (1/2, 0, 0) and (1/4, 1/4, 0), coexisting, at 1.5 K, by neutron diffraction, on a powder (Basu et al., arXiv:2005.10861, 2020). The calculation holds the 4f electrons of Ho in the core, and so leaves out their moments.", "A real order can be non-collinear, or repeat over a longer distance than any of the few arrangements that are calculated."], "notes_on_the_results": {"notes": ["Through its 12 O, Ba1 shares faces with 6 Ba, 2 Ho and 6 Ru, and corners with 12 Ba. Through its 12 O, Ba2 shares faces with 7 Ba, 3 Ho and 4 Ru, and corners with 9 Ba and 3 Ru. Through its 6 O, Ho shares faces with 8 Ba, and corners with 6 Ru. Through its 6 O, Ru shares faces with 7 Ba and 1 Ru, and corners with 3 Ba and 3 Ho.", "The relaxed crystal is itself among the listed phases, one from the Materials Project, and the Materials Project or the COD lists a sample in its space group.", "The band gap is indirect, from K to A. The least direct gap lies at L.", "Without a U, the gap in r²SCAN of a compound with moments on an open d shell can be several times too narrow."]}, "run_times": {"relaxation_and_ground_state": ["The learned potential PET-OMat, first guess at the structure, which DFT may not use (30 atoms): 11 s on 4 vCPUs (AMD EPYC).", "Our DFT code, r²SCAN single point, 5 runs (30 atoms): from 23 s to 36 s (both of those: 50 k-points, spin-polarised, light settings) on 4 vCPUs (AMD EPYC), summing to 2.5 min.", "Our DFT code, r²SCAN single point, 11 runs: from 11 s (30 atoms, 50 k-points, spin-polarised, light settings) to 49 s (60 atoms, 36 k-points, spin-polarised, light settings) on 16 vCPUs (AMD EPYC), summing to 5.3 min.", "Our DFT code, r²SCAN relaxation, 4 runs (30 atoms): from 16 s (50 k-points, 6 steps) to 49 s (147 k-points, spin-polarised, 5 steps) on 16 vCPUs (AMD EPYC), summing to 1.8 min.", "Our DFT code, r²SCAN single point with band energies, 2 runs (30 atoms, 147 k-points, spin-polarised): 59 s (bands at 29 k-points) and 70 s (bands at 47 k-points) on 16 vCPUs (AMD EPYC).", "Together these used 2.6 vCPU-hours."]}}